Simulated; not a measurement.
{"material": "amorphous Ta₂O₅", "defect": "interstitial Co", "method": "These results are calculated by density functional theory, in the hybrid HSE06 unless a key names another functional. The film is modelled by 6 periodic cells, with no surface, which were chosen from 8 for a low energy and a wide gap. First the learned potential PET-MAD-S 1.6 quenched them from the melt at about 70 K/ps, with springs to keep hot anions from pairing. r²SCAN then aged each by keeping whichever of over 100 local disturbances lowered it, and r²SCAN+rVV10 relaxed it to zero stress. Plain r²SCAN then relaxed its atoms once more. Each site is a random hollow of a cell. The film only relaxes about the defect, and isn't melted or annealed with it, so an impurity that was there during growth may be bonded otherwise. The search can move the defect by a bond or more, and to another place at each charge. Our plane-wave PAW DFT code relaxed each charge at fixed volume and spin, first in r²SCAN (500 eV) from distorted starts and from the neighbouring charges' structures, and then in HSE06 (450 eV) from the best of those, and at some sites also from the bond that two holes make in the cell with nothing added, at Γ. Spin–orbit coupling and zero-point motion are left out. Charged cells have Kumagai and Oba's correction, and vertical levels that of Gake et al., both in our own code, with the film's dielectric constants from perturbation theory in r²SCAN, at Γ in one to three of its cells. A carrier that is trapped away from the defect gets a point charge of its own, even in a neutral cell. Where such a neutral has one pair and no spin, the defect's point charge is shifted by the dipole of the ions' moves. With a distant carrier the correction is rough, and can be off by more than the error stated below.", "known_error": "In our tests, mostly on vacancies, H and main-group guests in oxides and nitrides, a site's thermodynamic level in HSE06 moved by 0.05 eV in VASP at the same structures (root mean square), by 0.2 in a cell four times as large, and by 0.2 with 60% more starts, which moved a mean of six sites by 0.1. Most hardly moved, and a few by 1 eV or more. Those starts moved HSE06's vertical levels by 0.4 eV, and formation energies in both HSE06 and r²SCAN by 0.2, apart from two sites in Si₃N₄. Where we compared them, HSE06's gaps of such cells lay from about 1.5 eV under measured ones (SiO₂ and AlN) to about 1 over (Nb₂O₅), so whether a level near an edge is in a real film's gap isn't settled.", "check_against_measurements": "In HSE06, eleven vertical levels in amorphous oxides were 0.9 eV from measured absorption, photoemission and detrapping energies (root mean square), which misses our bar of 0.6, though an absorption also has the attraction that these leave out. The error in a change was 1.2 eV, against 2.1 for predicting none. HSE06's thermodynamic levels in two silicate glasses failed against redox potentials in melts: under 80% of pairs were in order, and changes were worse than predicting none. A melt compensates each charge and these cells don't, and the errors follow the defect's charge, by about 1 eV for each unit.", "definitions": "A level is the Fermi level at which two relaxed charges are equal in energy, whatever barrier lies between them. A vertical level keeps the atoms of its first charge, and has no attraction between electron and hole. Each method's edges are its own highest filled and lowest empty levels of the same cell with nothing added. They can be tail states, and they and the film's own traps can lie on the miscoordinated atoms that a fast quench leaves. U is the level at which a charge gains an electron less that at which it loses one. It is given only at sites where every carrier is on or beside the defect, and the spin on the Co changes in both steps with no bond between anions made or broken, so its mean needn't be the difference of the mean levels. A carrier counts as spread if under about half of it lies in a sphere of 15 atoms' volume. So small a cell can't hold a shallow, hydrogen-like state. A state with no unpaired electron is spin-restricted. Each method has its own state of each charge, which is the lowest that it found before any correction, except that one with a spread carrier has to be 0.7 eV lower to count, and one with a carrier trapped elsewhere 0.5 eV. Charges that weren't tried can be lower, as the film itself can trap further carriers. A bond is any contact within 0.45 Å of the covalent radii's sum that no third atom bridges at over 80°. But two cations, or two anions, that have two N or O neighbours in common count as bonded only if they share a filled orbital near the gap. Formation energies have the Fermi level at the method's own valence edge, and exchange atoms with fcc Co. They leave out what the glass itself gained, where undoing the defect shows a gain. If the Co held all the change, its formal valence would be the charge.", "charges_tried": ["+4", "+3", "+2", "+1", "0"], "sites": 6, "levels": [{"charges": "+4/+3", "above_valence_edge_in_hse06_ev": {"mean": 1.16, "standard_deviation": 0.22, "sites": 6}, "below_conduction_edge_in_hse06_ev": {"mean": 3.73, "standard_deviation": 0.21, "sites": 6}, "above_valence_edge_by_site_in_hse06_ev": [1.46, 0.81, 1.01, 1.24, 1.19, 1.22], "above_valence_edge_in_r2scan_ev": {"mean": 0.13, "standard_deviation": 0.18, "sites": 6}, "notes_on_hse06": ["At all 6 sites a carrier lies mainly on the film's atoms beyond the defect's first neighbours at charge +4, in a trap that the film has anyway or that the defect made."]}, {"charges": "+3/+2", "above_valence_edge_in_hse06_ev": {"mean": 1.27, "standard_deviation": 0.18, "sites": 6}, "below_conduction_edge_in_hse06_ev": {"mean": 3.61, "standard_deviation": 0.09, "sites": 6}, "above_valence_edge_by_site_in_hse06_ev": [1.17, 1.18, 1.13, 1.62, 1.25, 1.28], "above_valence_edge_in_r2scan_ev": {"mean": 0.96, "standard_deviation": 0.21, "sites": 6}}, {"charges": "+2/+1", "above_valence_edge_in_hse06_ev": {"mean": 4.07, "standard_deviation": 0.26, "sites": 6}, "below_conduction_edge_in_hse06_ev": {"mean": 0.82, "standard_deviation": 0.21, "sites": 6}, "above_valence_edge_by_site_in_hse06_ev": [3.85, 3.91, 3.75, 4.26, 4.31, 4.31], "above_valence_edge_where_all_carriers_are_on_or_beside_the_defect_in_hse06_ev": {"mean": 4.02, "standard_deviation": 0.25, "sites": 5}, "above_valence_edge_in_r2scan_ev": {"mean": 2.95, "standard_deviation": 0.3, "sites": 6}, "notes_on_hse06": ["At 1 of the 6 sites a carrier lies mainly on the film's atoms beyond the defect's first neighbours at charge +1, in a trap that the film has anyway or that the defect made."]}, {"charges": "+1/0", "above_valence_edge_in_hse06_ev": {"mean": 4.67, "standard_deviation": 0.11, "sites": 6}, "below_conduction_edge_in_hse06_ev": {"mean": 0.21, "standard_deviation": 0.13, "sites": 6}, "above_valence_edge_by_site_in_hse06_ev": [4.74, 4.78, 4.53, 4.68, 4.55, 4.75], "above_valence_edge_where_all_carriers_are_on_or_beside_the_defect_in_hse06_ev": {"mean": 4.76, "standard_deviation": 0.02, "sites": 3}, "above_valence_edge_in_r2scan_ev": {"mean": 3.71, "standard_deviation": 0.07, "sites": 6}, "notes_on_hse06": ["At 2 of the 6 sites a carrier lies mainly on the film's atoms beyond the defect's first neighbours at charge 0, in a trap that the film has anyway or that the defect made.", "At 1 of the 6 sites a carrier lies mainly on the film's atoms beyond the defect's first neighbours at charge +1 and 0, in a trap that the film has anyway or that the defect made."]}, {"charges": "+4/+2", "above_valence_edge_in_hse06_ev": {"mean": 1.21, "standard_deviation": 0.16, "sites": 6}, "below_conduction_edge_in_hse06_ev": {"mean": 3.67, "standard_deviation": 0.11, "sites": 6}, "above_valence_edge_by_site_in_hse06_ev": [1.32, 0.99, 1.07, 1.43, 1.22, 1.25], "above_valence_edge_in_r2scan_ev": {"mean": 0.55, "standard_deviation": 0.19, "sites": 6}, "notes_on_hse06": ["At all 6 sites a carrier lies mainly on the film's atoms beyond the defect's first neighbours at charge +4, in a trap that the film has anyway or that the defect made."]}], "vertical_levels": [{"from_charge": "+3", "to_charge": "+2", "above_valence_edge_in_hse06_ev": {"mean": 2.51, "standard_deviation": 0.18, "sites": 6}, "below_conduction_edge_in_hse06_ev": {"mean": 2.37, "standard_deviation": 0.15, "sites": 6}, "above_valence_edge_by_site_in_hse06_ev": [2.72, 2.4, 2.39, 2.72, 2.31, 2.53]}, {"from_charge": "+2", "to_charge": "+3", "above_valence_edge_in_hse06_ev": {"mean": 0.0, "standard_deviation": 0.26, "sites": 6}, "below_conduction_edge_in_hse06_ev": {"mean": 4.88, "standard_deviation": 0.19, "sites": 6}, "above_valence_edge_by_site_in_hse06_ev": [-0.19, -0.31, -0.07, 0.44, 0.09, 0.05], "notes_on_hse06": ["At 3 of the 6 sites it lies within the valence band."]}, {"from_charge": "+1", "to_charge": "+2", "above_valence_edge_in_hse06_ev": {"mean": 2.61, "standard_deviation": 0.3, "sites": 5}, "below_conduction_edge_in_hse06_ev": {"mean": 2.27, "standard_deviation": 0.23, "sites": 5}, "above_valence_edge_by_site_in_hse06_ev": [2.5, 2.68, 2.16, 2.9, null, 2.83], "notes_on_hse06": ["At 1 of the 6 sites there is no value, as a carrier lay away from the defect, the orbital nearest the gap wasn't the defect's, the changed state wasn't found on it, or a calculation failed. Any mean leaves such sites out."]}, {"from_charge": "0", "to_charge": "+1", "above_valence_edge_in_hse06_ev": {"mean": 3.63, "standard_deviation": 0.47, "sites": 3}, "below_conduction_edge_in_hse06_ev": {"mean": 1.23, "standard_deviation": 0.46, "sites": 3}, "above_valence_edge_by_site_in_hse06_ev": [3.1, 3.82, null, null, null, 3.98], "notes_on_hse06": ["At 3 of the 6 sites there is no value, as a carrier lay away from the defect, the orbital nearest the gap wasn't the defect's, the changed state wasn't found on it, or a calculation failed. Any mean leaves such sites out."]}], "u_by_charge_in_hse06_ev": {"+2": {"mean": 2.74, "standard_deviation": 0.17, "sites": 5}, "+1": {"mean": 0.74, "standard_deviation": 0.26, "sites": 3}}, "states_in_hse06": [{"charge": "+4", "sites_by_where_its_carriers_lie": {"some trapped elsewhere in the film": 6}, "sites_where_it_is_the_lowest_of_the_charges_tried_somewhere_in_the_gap": 6, "sites_by_unpaired_electrons": {"3": 6}, "sites_by_element_with_most_spin": {"Co": 6}, "sites_with_a_new_bond_between_anions": {"O–O": 5}, "spin_on_the_added_Co_where_the_state_has_unpaired_electrons": {"mean": 2.82, "standard_deviation": 0.17, "sites": 6}, "bonds_of_the_added_Co": {"O": {"mean_number": 4.3, "mean_length_angstrom": 2.01}}, "formation_energy_in_r2scan_ev": {"mean": -5.59, "standard_deviation": 0.96, "sites": 6}}, {"charge": "+3", "sites_by_where_its_carriers_lie": {"on or beside the defect": 6}, "sites_where_it_is_the_lowest_of_the_charges_tried_somewhere_in_the_gap": 5, "sites_by_unpaired_electrons": {"4": 6}, "sites_by_element_with_most_spin": {"Co": 6}, "spin_on_the_added_Co_where_the_state_has_unpaired_electrons": {"mean": 3.17, "standard_deviation": 0.03, "sites": 6}, "bonds_of_the_added_Co": {"O": {"mean_number": 4.5, "mean_length_angstrom": 1.93}}, "formation_energy_in_r2scan_ev": {"mean": -5.46, "standard_deviation": 0.85, "sites": 6}}, {"charge": "+2", "sites_by_where_its_carriers_lie": {"on or beside the defect": 6}, "sites_where_it_is_the_lowest_of_the_charges_tried_somewhere_in_the_gap": 6, "sites_by_unpaired_electrons": {"3": 6}, "sites_by_element_with_most_spin": {"Co": 6}, "spin_on_the_added_Co_where_the_state_has_unpaired_electrons": {"mean": 2.75, "standard_deviation": 0.02, "sites": 6}, "bonds_of_the_added_Co": {"O": {"mean_number": 4.7, "mean_length_angstrom": 2.07}}, "formation_energy_in_r2scan_ev": {"mean": -4.49, "standard_deviation": 0.7, "sites": 6}}, {"charge": "+1", "sites_by_where_its_carriers_lie": {"on or beside the defect": 5, "some trapped elsewhere in the film": 1}, "sites_where_it_is_the_lowest_of_the_charges_tried_somewhere_in_the_gap": 6, "sites_by_unpaired_electrons": {"2": 6}, "sites_by_element_with_most_spin": {"Co": 6}, "the_guests_spin_and_bonds_are_of": "the 5 of these sites with no carrier elsewhere", "spin_on_the_added_Co_where_the_state_has_unpaired_electrons": {"mean": 2.09, "standard_deviation": 0.1, "sites": 5}, "bonds_of_the_added_Co": {"O": {"mean_number": 4.2, "mean_length_angstrom": 2.11}, "Ta": {"mean_number": 0.4, "mean_length_angstrom": 2.59}}, "formation_energy_in_r2scan_ev": {"mean": -1.55, "standard_deviation": 0.43, "sites": 6}}, {"charge": "0", "sites_by_where_its_carriers_lie": {"on or beside the defect": 3, "some trapped elsewhere in the film": 3}, "sites_where_it_is_the_lowest_of_the_charges_tried_somewhere_in_the_gap": 6, "sites_by_unpaired_electrons": {"1": 4, "3": 2}, "sites_by_element_with_most_spin": {"Co": 6}, "the_guests_spin_and_bonds_are_of": "the 3 of these sites with no carrier elsewhere", "spin_on_the_added_Co_where_the_state_has_unpaired_electrons": {"mean": 1.74, "standard_deviation": 0.3, "sites": 3}, "bonds_of_the_added_Co": {"O": {"mean_number": 3.3, "mean_length_angstrom": 2.06}, "Ta": {"mean_number": 0.3, "mean_length_angstrom": 2.43}}, "formation_energy_in_r2scan_ev": {"mean": 2.16, "standard_deviation": 0.37, "sites": 6}}], "film": {"cells": 6, "atoms_in_a_cell": {"O": 75, "Ta": 30}, "atoms_of_all_its_cells_by_number_of_bonds_in_r2scan": {"O": {"2": 305, "3": 144, "4": 1}, "Ta": {"4": 2, "5": 50, "6": 109, "7": 18, "8": 1}}, "density_in_r2scan_rvv10_g_per_cm3": 7.66, "static_dielectric_constant_in_r2scan": 22.49, "electronic_dielectric_constant_in_r2scan": 4.44, "gap_in_hse06_ev": 4.88, "gap_in_r2scan_ev": 3.78, "cells_found_to_trap_one_hole_stably_with_nothing_added_in_hse06": "6 of 6", "level_of_that_hole_above_valence_edge_in_hse06_ev": {"mean": 1.01, "standard_deviation": 0.08, "sites": 6}, "cells_found_to_trap_one_electron_stably_with_nothing_added_in_hse06": "6 of 6", "level_of_that_electron_above_valence_edge_in_hse06_ev": {"mean": 4.6, "standard_deviation": 0.14, "sites": 6}}, "run_times": ["a batch of r²SCAN relaxations in our DFT code, 221 runs (105 to 106 atoms): 13 to 1,042 s each on 16 vCPUs (AMD EPYC, Intel Xeon).", "a batch of HSE06 relaxations in our DFT code, 48 runs (105 to 106 atoms): 45 to 2,651 s each on 16 vCPUs (AMD EPYC, Intel Xeon).", "a batch of HSE06 single points in our DFT code, 6 runs (106 atoms): 259 to 652 s each on 16 vCPUs (AMD EPYC, Intel Xeon).", "a further HSE06 relaxation in our DFT code, 11 runs (106 atoms): 174 to 718 s each on 16 vCPUs (Intel Xeon).", "a further r²SCAN relaxation in our DFT code, 5 runs (106 atoms): 38 to 98 s each on 16 vCPUs (Intel Xeon)."]}